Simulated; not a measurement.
{"formula": "La4PtAl", "space_group": "P2_1/m", "property": "orbital make-up of the electronic states", "method": {"name": "r²SCAN, with Löwdin's projections of the states", "program": "our DFT code", "known_error": "In our tests on 61 crystals, our DFT code and VASP agreed within 0.05 eV on a centre and 1 point on a share nine times in ten, but another choice of orbitals often changes a share by 10 to 60% of itself, and typically moves a centre by 0.1 eV, or by 0.3 for an early metal's d and 0.7 for a metal's p."}, "notes": ["Our DFT code projects the states on free atoms' orbitals, made orthogonal by Löwdin's method, and our own script averages over energy, so counts and shares are approximate.", "A shell's centre is the mean energy of the middle 80% of its filled states, over all its element's atoms, and its marks are the means around their 10% and 90% points. Its count includes its share of the bonds, so a formally empty shell has one too.", "Energies are from the Fermi level, and states are counted down to −12 eV, or −17 for La 5d and Al 3p. A shell may have gaps between its marks, so its centre is a mean and needn't be a level. Weight in a distant band can pull a mark far out, and the centre too.", "Densities of states are of both spins, and are converged to about 5%, except beside narrow peaks and in dips. Those at the Fermi level are averaged over about 0.1 eV, so beside a steep edge they take in its tail.", "The rest of the states lies in shells that aren't named, such as most elements' outer s, or in no orbital, as between the atoms. Most metals' empty p shells aren't projected on, so their neighbours' counts and shares take in part of that weight.", "The d shell of La is wide enough to take in part of the neighbours' states, so its weight in the filled states and at the Fermi level can be too high.", "The f shell of La is empty in the free atom, so its count is mixed in from other states, and its weight in the filled states and at the Fermi level depends much on the projection.", "These states are calculated without spin–orbit coupling, which would split Pt 5d."], "values": {"filled_shells": {"La 5d": {"electrons_per_atom": 2.3, "centre_eV": -1.58, "lower_mark_eV": -4.2, "upper_mark_eV": -0.2}, "La 4f": {"electrons_per_atom": 0.2, "centre_eV": -1.42, "lower_mark_eV": -3.7, "upper_mark_eV": -0.1}, "Pt 5d": {"electrons_per_atom": 8.9, "centre_eV": -3.48, "lower_mark_eV": -3.9, "upper_mark_eV": -2.8}, "Al 3p": {"electrons_per_atom": 2.0, "centre_eV": -1.31, "lower_mark_eV": -2.0, "upper_mark_eV": -0.5}}, "states_at_the_fermi_level_per_eV_per_atom": 0.99, "mean_states_per_eV_per_atom_in_ranges_from_the_fermi_level": {"−1.5 to 0 eV": 0.92, "−0.3 to 0 eV": 1.01, "0 to 0.3 eV": 1.0, "0 to 1.5 eV": 1.33}, "shares_at_the_fermi_level_percent": {"La 5d": 69, "La 4f": 8, "Al 3p": 7, "Pt 5d": 3, "the rest": 13}, "states_at_the_fermi_level_per_eV_per_atom_of_its_element": {"La 5d": 1.03, "La 4f": 0.11, "Pt 5d": 0.18, "Al 3p": 0.4}}, "structure": {"cell": {"a": 5.546, "b": 7.376, "c": 8.788, "beta": 98.73}, "sites": [["La", "2e", 0.1679, 0.25, 0.0485], ["La", "2e", 0.7843, 0.25, 0.6207], ["La", "4f", 0.3258, 0.5225, 0.734], ["Pt", "2e", 0.6634, 0.25, 0.9399], ["Al", "2e", 0.2337, 0.25, 0.4183]], "relaxed_in": "r²SCAN", "starting_structure": "a calculated one from the Alexandria database"}, "ground_state": {"method": "r²SCAN", "program": "our DFT code", "energy_above_hull_meV_per_atom": 78, "magnetic_order": "none"}, "notes_on_the_results": {"notes": ["Within 1.5 eV of the Fermi level the density of states, per eV and atom and averaged over about 0.1 eV, is highest (1.97) at the upper end of that range. Within 1.5 eV of the Fermi level it is lowest (0.65) at −0.95 eV."]}, "run_times": {"this_property": ["Our DFT code, r²SCAN single point with density of states (12 atoms, 140 k-points, 864-point k-mesh for the density of states): 2.2 min on 16 vCPUs (Intel Xeon)."]}}